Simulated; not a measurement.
{"formula": "CaCuMg30O32", "space_group": "P4/mmm", "property": "orbital make-up of the electronic states", "method": {"name": "r²SCAN+U (U = 3 eV on Cu), with Löwdin's projections of the states", "program": "our DFT code", "known_error": "In our tests on eleven compounds of Cr to Ni, VASP's U, which acts on other orbitals than our DFT code's, gave the d states 1 to 9 points more of the valence edge, in one made the lowest empty state another band's, and moved the d states' centre up by up to 0.4 eV and the anion's p down by up to 0.6 in the five where those were compared, while another choice of orbitals often changes a share by 10 to 60% of itself."}, "notes": ["Our DFT code projects the states on free atoms' orbitals, made orthogonal by Löwdin's method, and our own script averages over energy, so counts and shares are approximate.", "A shell's centre is the mean energy of the middle 80% of its filled states, over all its element's atoms, and its marks are the means around their 10% and 90% points. Its count includes its share of the bonds, so a formally empty shell has one too.", "What a shell has below the lowest energy that is counted, as in the 2s bands of N, O and F, is left out, so its count can be short.", "Energies are from the valence-band top, and states are counted down to −12 eV. A shell may have gaps between its marks, so its centre is a mean and needn't be a level. Weight in a distant band can pull a mark far out, and the centre too.", "The U lowers the filled states of the shell that it acts on and raises the empty ones, so these figures depend on its size.", "The shares of the highest filled and the lowest empty state are means over any states that are degenerate with them. Those within 0.3 eV can differ, since a flatter band nearby can outweigh that state.", "The rest of the states lies in shells that aren't named, such as most elements' outer s, or in no orbital, as between the atoms. Most metals' empty p shells aren't projected on, so their neighbours' counts and shares take in part of that weight.", "The empty d shell of Ca is projected on for the shares, and not for the counts.", "The d shell of Ca is wide enough to take in part of the neighbours' states, so its weight in the filled states can be too high.", "The remaining notes are on the crystal's structure and ground state.", "In our tests on ten oxides and oxychlorides of divalent Cu, the gap in r²SCAN with a U missed measured ones by 0.4 eV on average, and was from 1.0 too narrow to 0.4 too wide.", "r²SCAN+U can choose the wrong magnetic order, or give one to a crystal that really has none."], "caution": "The crystal's structure or ground state is in some doubt; see the notes after the results.", "values": {"filled_shells": {"Cu 3d": {"electrons_per_atom": 9.2, "centre_eV": -3.5, "lower_mark_eV": -5.5, "upper_mark_eV": -1.1}, "O 2p": {"electrons_per_atom": 5.5, "centre_eV": -2.55, "lower_mark_eV": -4.5, "upper_mark_eV": -1.3}}, "shares_within_0.3_eV_of_the_valence_band_top_percent": {"O 2p": 62, "Cu 3d": 34, "the rest": 3}, "shares_within_0.3_eV_of_the_conduction_band_bottom_percent": {"Cu 3d": 67, "O 2p": 27, "Ca 3d": 1, "the rest": 5}, "shares_of_the_highest_filled_state_percent": {"O 2p": 64, "Cu 3d": 33, "the rest": 3}, "shares_of_the_lowest_empty_state_percent": {"Cu 3d": 67, "O 2p": 26, "Ca 3d": 1, "the rest": 6}}, "structure": {"cell": {"a": 8.479, "c": 8.413}, "sites": [["Ca", "1a", 0, 0, 0], ["Cu", "1b", 0, 0, 0.5], ["Mg", "1c", 0.5, 0.5, 0], ["Mg", "1d", 0.5, 0.5, 0.5], ["Mg", "2e", 0, 0.5, 0.5], ["Mg", "2f", 0, 0.5, 0], ["Mg", "4j", 0.253, 0.253, 0], ["Mg", "4k", 0.2497, 0.2497, 0.5], ["Mg", "8s", 0.2542, 0, 0.2543], ["Mg", "8t", 0.2504, 0.5, 0.2506], ["O", "2g", 0, 0, 0.2671], ["O", "2h", 0.5, 0.5, 0.2502], ["O", "4i", 0, 0.5, 0.251], ["O", "4l", 0.2617, 0, 0], ["O", "4m", 0.2586, 0, 0.5], ["O", "4n", 0.2521, 0.5, 0], ["O", "4o", 0.2512, 0.5, 0.5], ["O", "8r", 0.2495, 0.2495, 0.25]], "relaxed_in": "r²SCAN+U (U = 3 eV on Cu)", "starting_structure": "a calculated one from the Materials Project"}, "ground_state": {"method": "r²SCAN+U", "program": "our DFT code", "energy_above_hull_meV_per_atom": 20, "magnetic_order": "antiferromagnetic"}, "notes_on_the_results": {"notes": ["The remaining notes are on the crystal's structure and ground state.", "The spins lie 8.4 Å or more apart and hardly couple, so they would be paramagnetic at all but the lowest temperatures.", "The electrons with a U may settle in several states, and this is the lowest that a search found in this cell."]}, "run_times": {"this_property": ["Our DFT code, r²SCAN+U single point with density of states, 2 runs (128 atoms, 3×3×3 k-mesh, 196-point k-mesh for the density of states, spin-polarised): 18 to 21 min each on 16 vCPUs (Intel Xeon).", "Of these, the runs added for the analysis of the shells (methods run: r²SCAN+U) used 4.8 vCPU-hours.", "Of these, the runs added for the analysis of the band edges (methods run: r²SCAN+U) used 5.7 vCPU-hours.", "A calculation may also rest on runs that weren't added for it."]}}